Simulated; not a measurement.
{"formula": "Ti", "space_group": "P6_3/mmc", "property": "lattice thermal conductivity", "of": {"temperature_K": 600}, "method": {"name": "the phonons' Boltzmann equation with three-phonon, four-phonon and isotope scattering but none by electrons, and wave-like tunnelling between branches, on forces from r²SCAN", "program": "The DFT code, phono3py 4.13 and FourPhonon 1.3, with our own scripts for the force constants", "known_error": "In our test on six metals, against the lattice's part in published calculations that have the electrons' scattering, three came within 15% and three were about 2 to 4 times too high, and four carbides and nitrides that we checked for their high values were 4 to 9 times too high."}, "notes": ["The conductivity is a mean over directions, for the perfect lattice as it is at 0 K, whether or not that survives to this temperature.", "The force constants were fitted to the forces in 76 randomly displaced supercells.", "In r²SCAN the crystal has no gap, or one of under 0.1 eV. Heat that electrons carry, which is most of a good metal's, is left out, and so is their scattering of phonons. In our test, InAs, InSb and black phosphorus, whose calculated gaps are under 0.1 eV, came within 13% of their measured conductivities. Cu, TiC and θ-TaN came within 15% of the lattice's part in published calculations that have that scattering, but W was 4 times as high. Al was about 2 to 3.5 times as high as published even without it.", "The strongest bonds set the cubic forces' share, which says little of a loosely held atom.", "The carriers' medians are weighted by the heat that each mode carries, and that of the free path needn't be the product of the other two. These medians follow whichever modes still carry the heat, so more scattering can raise them.", "Branches are counted from the lowest at each wavevector.", "The phonons' mesh has 10,625 wavevectors, and a listed mode's share of the heat is that of all its equivalent wavevectors together. The modes nearest Γ also stand for the longer waves that the mesh misses, so their shares, and those of the lowest frequencies, depend on the mesh.", "Tunnelling between branches is in the conductivity, and is left out of the shares of the heat and of the medians. Tunnelling isn't calculated again for any figure in grains, with one isotope or without four-phonon scattering.", "The grains' walls are taken to scatter every phonon.", "The heat capacity and the diffusivity too are the vibrations' alone.", "The supercells' electrons are smeared by 0.2 eV, which weakens any anomaly that comes from the Fermi surface.", "Wavevectors q are in the reciprocal axes of the conventional cell.", "The remaining notes are on the crystal's structure and ground state.", "A real form can lie above another if it is made at high pressure or temperature. DFT can also misrank two forms, as r²SCAN puts rutile above anatase, and hcp Co above bcc."], "caution": "The crystal's structure or ground state is in some doubt; see the notes after the results.", "structure": {"cell": {"a": 2.936, "c": 4.638}, "sites": [["Ti", "2c", "1/3", "2/3", 0.25]], "relaxed_in": "r²SCAN", "starting_structure": "a measured one from the Crystallography Open Database"}, "values": {"conductivity_W_per_m_K": 7.7, "conductivity_by_axis_W_per_m_K": {"a": 7.4, "b": 7.4, "c": 8.4}, "isotopically_pure_conductivity_W_per_m_K": 7.8, "conductivity_in_100_nm_grains_W_per_m_K": 7.0, "lattice_thermal_diffusivity_mm2_per_s": 3.3, "isochoric_heat_capacity_MJ_per_m3_K": 2.35, "heat_carriers": {"median_free_path_nm": 5.6, "median_speed_km_per_s": 3.2, "median_lifetime_ps": 1.6, "percent_of_heat_capacity_that_carries_half_the_heat": 13}, "frequency_below_which_heat_is_carried_cm-1": {"50%": 154, "90%": 219}, "percent_of_heat_by_frequency_cm-1": {"0 to 25": 2, "25 to 50": 6, "50 to 75": 7, "75 to 100": 8, "100 to 125": 11, "125 to 150": 14, "150 to 175": 19, "175 to 200": 15, "200 to 225": 10, "225 to 250": 6, "over 250": 2}, "percent_of_heat_by_branch": {"1": 14, "2": 25, "3": 28, "4": 13, "5": 15, "6": 4}, "modes_that_carry_the_most_heat": [{"branch": 3, "at": "q = (1/25, 0, 1/17)", "equivalent_wavevectors": 12, "frequency_cm-1": 41, "speed_km_per_s": 6.0, "lifetime_ps": 15, "percent_of_heat": 1.5}, {"branch": 3, "at": "q = (1/25, 0, 0)", "equivalent_wavevectors": 6, "frequency_cm-1": 31, "speed_km_per_s": 6.0, "lifetime_ps": 20, "percent_of_heat": 1.2}, {"branch": 3, "at": "q = (1/25, 0, 2/17)", "equivalent_wavevectors": 12, "frequency_cm-1": 62, "speed_km_per_s": 6.1, "lifetime_ps": 9.2, "percent_of_heat": 0.8}, {"branch": 3, "at": "q = (1/25, 1/25, 1/17)", "equivalent_wavevectors": 12, "frequency_cm-1": 59, "speed_km_per_s": 5.7, "lifetime_ps": 7.3, "percent_of_heat": 0.5}, {"branch": 3, "at": "q = (1/25, 0, 3/17)", "equivalent_wavevectors": 12, "frequency_cm-1": 86, "speed_km_per_s": 6.0, "lifetime_ps": 6.9, "percent_of_heat": 0.5}, {"branch": 2, "at": "q = (1/25, 0, 1/17)", "equivalent_wavevectors": 12, "frequency_cm-1": 22, "speed_km_per_s": 3.3, "lifetime_ps": 15, "percent_of_heat": 0.5}, {"branch": 3, "at": "q = (1/25, 1/25, 2/17)", "equivalent_wavevectors": 12, "frequency_cm-1": 75, "speed_km_per_s": 5.8, "lifetime_ps": 6.5, "percent_of_heat": 0.5}, {"branch": 3, "at": "q = (0, 0, 1/17)", "equivalent_wavevectors": 2, "frequency_cm-1": 28, "speed_km_per_s": 6.5, "lifetime_ps": 22, "percent_of_heat": 0.5}], "heat_capacity_weighted_anharmonic_linewidth_percent_of_frequency": 3.3, "cubic_forces_at_classical_thermal_displacements_percent_of_harmonic": 21, "four_phonon_percent_of_heat_carrying_phonons_scattering": 10, "tunnelling_percent_of_conductivity": 3}, "ground_state": {"method": "r²SCAN", "program": "dft", "energy_above_hull_meV_per_atom": 22, "magnetic_order": "none"}, "notes_on_the_results": {"notes": ["The conductivity would be 14% higher without four-phonon scattering, and 6% lower in the relaxation-time approximation.", "Our own correction for the longest sound waves, which phono3py's mesh samples poorly, gives 2% of the conductivity.", "A separate calculation of its harmonic spectrum, by frozen waves, found no imaginary mode at its own wavevectors.", "The remaining notes are on the crystal's structure and ground state.", "The crystal lies 22 meV per atom above another structure of this formula, one from the Materials Project in space group P6/mmm."]}, "run_times": {"this_property": ["Drawing of randomly displaced supercells: 1 s on 4 vCPUs (AMD EPYC).", "r²SCAN single point, 78 runs: from 13 s (20 atoms, 60 k-points) to 75 s (30 atoms, 36 k-points) on 16 vCPUs, summing to 47 min.", "r²SCAN single point, 2 runs (18 atoms, 54 k-points): 46 s each on 4 vCPUs (AMD EPYC).", "phono3py and FourPhonon, phonon Boltzmann transport with three-phonon scattering and randomly sampled four-phonon processes, after a fit of force constants to given forces (2 atoms, 10,625 three-phonon q-points): 6.2 min on 16 vCPUs (Intel Xeon).", "Together these used 14 vCPU-hours."]}}